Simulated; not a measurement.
{"series": "desorption of a radical, as the reaction changes (crystal: GaAs; face: (111)A-2×2; cover of the other sites: none; other atom's group: nothing; at a surface Ga atom)", "what_changes": "the reaction", "about": "These values are gathered from the members' own records, and the series may have further members that aren't given here. A pair of members is compared in the methods that have both. The methods disagree on it if two put it in opposite orders, each by more than any stated margin, and it's otherwise too close to tell if one is within that margin. Signs are counted likewise. A percentage is null where the mean size is within the margin. Agreement between methods doesn't show that they're right.", "quantities": [{"quantity": "the desorption energy, in eV", "methods_and_checks": ["Plane-wave PAW DFT on slabs in the DFT code, with no zero-point terms. A learned potential proposed the structures, r²SCAN+rVV10 converged them, and any other method is a single point on those. Too few measurements were found to check this sort of step. Against the measured barrier to methyl's desorption from GaAs(001), whose face and coverage needn't be ours, r²SCAN+rVV10 was 0.37 eV too low (19% of its size). On the same structures the error was 0.26 eV (13%) in HSE06-D3(BJ), 0.36 eV (18%) in rev-vdW-DF2, 0.74 eV (38%) in RPBE. RPBE has no dispersion term, so can put a state that dispersion binds, as it does a large adsorbed molecule, far too high. The methods' agreement is therefore also counted without it."], "members": [{"member": "CH₃* → CH₃(g)", "r²SCAN+rVV10": 1.5, "HSE06-D3(BJ)": 1.4, "rev-vdW-DF2": 1.68, "RPBE": 1.38}, {"member": "Cl* → Cl(g)", "r²SCAN+rVV10": 3.02, "HSE06-D3(BJ)": 2.8, "rev-vdW-DF2": 3.05, "RPBE": 2.78}, {"member": "C₂H₅* → C₂H₅(g)", "r²SCAN+rVV10": 1.35, "HSE06-D3(BJ)": 1.26, "rev-vdW-DF2": 1.51, "RPBE": 1.06}, {"member": "H* → H(g)", "r²SCAN+rVV10": 1.83, "HSE06-D3(BJ)": 1.53, "rev-vdW-DF2": 1.95, "RPBE": 1.78}], "agreement": {"margin": 0.03, "all methods but RPBE": {"on_each_member's_sign": {"agree": 4, "disagree": 0}, "on_each_pair's_order": {"agree": 6, "disagree": 0}}, "all methods": {"on_each_member's_sign": {"agree": 4, "disagree": 0}, "on_each_pair's_order": {"agree": 6, "disagree": 0}}, "HSE06-D3(BJ) against r²SCAN+rVV10": {"on_each_member's_sign": {"agree": 4, "disagree": 0}, "on_each_pair's_order": {"agree": 6, "disagree": 0}, "mean_difference": -0.178, "mean_absolute_difference_as_percent_of_the_mean_size": 9.2, "mean_absolute_difference_in_changes_between_members_as_percent_of_their_mean_size": 14.0}, "rev-vdW-DF2 against r²SCAN+rVV10": {"on_each_member's_sign": {"agree": 4, "disagree": 0}, "on_each_pair's_order": {"agree": 6, "disagree": 0}, "mean_difference": 0.122, "mean_absolute_difference_as_percent_of_the_mean_size": 6.4, "mean_absolute_difference_in_changes_between_members_as_percent_of_their_mean_size": 9.2}, "RPBE against r²SCAN+rVV10": {"on_each_member's_sign": {"agree": 4, "disagree": 0}, "on_each_pair's_order": {"agree": 6, "disagree": 0}, "mean_difference": -0.175, "mean_absolute_difference_as_percent_of_the_mean_size": 9.1, "mean_absolute_difference_in_changes_between_members_as_percent_of_their_mean_size": 15.7}}}]}